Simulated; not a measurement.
{"formula": "OsAl2", "space_group": "I4/mmm", "property": "large polarons", "method": {"name": "r²SCAN, by Fröhlich's model and Feynman's solution of it, from the band masses, the Born charges and the vibrations at Γ", "program": "our DFT code", "known_error": "In our tests on six simple semiconductors and halides, the electrons' coupling lay within 20% of the value that follows from measurements in five (listed by Devreese, arXiv:cond-mat/0004497) and was half of it in CuCl (whose measured phonon we took from memory), and holes, edges of d or f bands and compounds of Pb, Bi or Po weren't tested."}, "notes": ["Spin–orbit coupling is left out. Where an edge is made of the levels of Os, other than s levels, it can change that carrier's mass severalfold, and the other values change with the mass.", "Masses are in electron masses, at the polar phonons' energy from each band edge, and α is the Fröhlich coupling. The model leaves out short-range forces, which can trap a carrier whatever its α.", "Here k is in the reciprocal vectors of the cell that is given.", "The remaining notes are on the crystal's structure and ground state.", "In an intermetallic compound, boride, carbide or silicide of a transition metal, the gap in r²SCAN can be too wide as well as too narrow."], "caution": "Some of these results are doubtful; see the notes after them.", "structure": {"cell": {"a": 3.157, "c": 8.31}, "sites": [["Os", "2a", 0, 0, 0], ["Al", "4e", 0, 0, 0.3387]], "relaxed_in": "r²SCAN", "starting_structure": "a calculated one from the Materials Project"}, "values": {"electron_frohlich_coupling": 0.449, "electron_polaron_binding_meV": 20, "electron_polaron_mass_m_e": 0.71, "hole_frohlich_coupling": 0.28, "hole_polaron_binding_meV": 13, "hole_polaron_mass_m_e": 0.24, "mean_longitudinal_polar_phonon_meV": 45}, "ground_state": {"method": "r²SCAN", "program": "our DFT code", "energy_above_hull_meV_per_atom": 0, "magnetic_order": "none"}, "notes_on_the_results": {"notes": ["ε∞ is 15.39 and ε₀ is 30.1, and 1/ε∞ − 1/ε₀, as a mean over directions, is 0.0317. The longitudinal polar modes that screen most lie at about 44 meV.", "Electrons, at a point near k = (0.31, 0.31, 1): the conductivity mass is 0.65, and α uses ⟨√m⟩² = 0.66. Summed over the polar modes, α is 0.45, and with a mean phonon of 45 meV the length √(ħ/2mω) is 11.4 Å. The polaron is bound by 20.2 meV, and its mass is 0.71. Another valley at a point near k = (0.3, 0, 1), 0.13 eV further from the gap, is left out.", "Holes, at a point near k = (0.22, 0.22, 0): the conductivity mass is 0.23, and α uses ⟨√m⟩² = 0.25. Summed over the polar modes, α is 0.28, and with a mean phonon of 45 meV the length √(ħ/2mω) is 18.4 Å. The polaron is bound by 12.6 meV, and its mass is 0.24. By direction and band, the masses run from about 0.13 to 0.48 or more, so one mass stands for them only roughly.", "With so narrow a calculated gap, ε∞ and a light band's mass can be far off, and the polarons' values with them.", "The remaining notes are on the crystal's structure and ground state.", "An estimate puts this formula's other structure higher. It rests on a stored DFT result in VASP's r²SCAN+rVV10, shifted by a fit to the scale of our DFT code's r²SCAN. Only the shift depends on a structure that a learned potential relaxed."]}, "run_times": {"this_property": ["Our DFT code, r²SCAN DFPT Γ-point phonons, permittivity and Born charges with their ground state (3 atoms, 512 k-points, further k-points of its own for the field's response): 22 s on 4 vCPUs (AMD EPYC).", "Our DFT code, r²SCAN single point with band energies, 7 runs (3 atoms, 512 k-points): from 4 s (bands at 13 k-points) to 5 s (bands at 17 k-points) on 4 vCPUs (AMD EPYC), summing to 32 s.", "Together these used 3.6 vCPU-minutes."]}}